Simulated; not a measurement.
{"series": "Pd in place of Pt at the dislocations of Pt", "what_changes": "the dislocation", "about": "These values are gathered from the members' own records, and the series may have further members that aren't given here. A pair of members is compared in the methods that have both. The methods disagree on it if two put it in opposite orders, each by more than any stated margin, and it's otherwise too close to tell if one is within that margin. Signs are counted likewise. A percentage is null where the mean size is within the margin. Agreement between methods doesn't show that they're right.", "quantities": [{"quantity": "the binding energy at the best place found, in eV (positive for attraction)", "methods_and_checks": ["Plane-wave PAW DFT, on periodic arrays of dislocations 1 to 4 nm apart. PBEsol relaxed the structures, or RPBE those of Fe, Co and Ni, and the other methods are single points. This kind of calculation narrowly missed its check against measurements. r²SCAN gave 9 of 13 bindings within a factor of 1.5 (median error 18%), while H in Al, N in Fe, O in Ta and Ag in Al were 36 to 70% too weak. Differences between like cases had 13 of 16 signs right, but a median error of 53%, where 50% was allowed. That covers only the hosts Al, Fe, Ni, Cu, Ag, Ta and W."], "members": [{"member": "1/2⟨110⟩ edge dislocation", "PBEsol": 0.03, "r²SCAN": 0.04, "RPBE": 0.05}, {"member": "1/2⟨110⟩ 60° dislocation", "PBEsol": 0.03, "r²SCAN": 0.05, "RPBE": 0.06}], "agreement": {"margin": 0.03, "all methods": {"on_each_member's_sign": {"agree": 0, "disagree": 0, "too_close_to_tell": 2}, "on_each_pair's_order": {"agree": 0, "disagree": 0, "too_close_to_tell": 1}}, "r²SCAN against PBEsol": {"on_each_member's_sign": {"agree": 0, "disagree": 0, "too_close_to_tell": 2}, "on_each_pair's_order": {"agree": 0, "disagree": 0, "too_close_to_tell": 1}, "mean_difference": 0.015, "mean_absolute_difference_as_percent_of_the_mean_size": null, "mean_absolute_difference_in_changes_between_members_as_percent_of_their_mean_size": null}, "RPBE against PBEsol": {"on_each_member's_sign": {"agree": 0, "disagree": 0, "too_close_to_tell": 2}, "on_each_pair's_order": {"agree": 0, "disagree": 0, "too_close_to_tell": 1}, "mean_difference": 0.025, "mean_absolute_difference_as_percent_of_the_mean_size": null, "mean_absolute_difference_in_changes_between_members_as_percent_of_their_mean_size": null}}}]}